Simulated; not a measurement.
{"formula": "HfNiRhZn", "space_group": "F-43m", "property": "plasma frequency and Fermi velocity", "method": {"name": "r²SCAN", "program": "The DFT code and BoltzTraP2 26.3.1", "known_error": "In our tests on 28 metals, its plasma frequencies missed the measured ones by 13% in the median and were mostly too high, most of all in the magnets Fe and FeSn, at 1.7 and 2.6 times the measured."}, "notes": ["BoltzTraP2 interpolated the bands from 120 irreducible k-points. The sums over the Fermi surface are at 300 K, without spin–orbit coupling. The plasma frequency is Drude's, unscreened. All electrons are taken to have one mean free path λ, which isn't calculated. Correlations that make electrons heavier are left out."], "values": {"plasma_frequency_eV": 5.29, "rms_fermi_velocity_1e5_m_per_s": 5.01, "resistivity_times_mean_free_path_1e-16_ohm_m2": 9.31}, "structure": {"cell": {"a": 6.143}, "sites": [["Hf", "4a", 0, 0, 0], ["Ni", "4c", 0.25, 0.25, 0.25], ["Rh", "4d", 0.75, 0.75, 0.75], ["Zn", "4b", 0.5, 0.5, 0.5]], "relaxed_in": "r²SCAN", "starting_structure": "a calculated one from the Open Quantum Materials Database"}, "ground_state": {"method": "r²SCAN", "program": "dft", "energy_above_hull_meV_per_atom": 71, "magnetic_order": "none"}, "notes_on_the_results": {"notes": ["On their own k-mesh, these sums have 0.62 states per eV and atom at the Fermi level."]}, "run_times": {"this_property": ["r²SCAN single point with band energies, 3 runs (4 atoms, 9×9×9 k-mesh): from 7 s (bands at 56 k-points) to 21 s (bands at 320 k-points) on 4 vCPUs (Intel Xeon), summing to 37 s.", "BoltzTraP2, band interpolation and Boltzmann transport, 2 runs (4 atoms, 3 bands): 6 s (120 irreducible k-points) and 7 s (56 irreducible k-points) on 4 vCPUs (Intel Xeon).", "Together these used 3.3 vCPU-minutes."]}}